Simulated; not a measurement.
{"material": "amorphous Zr₅₄Hf₄₆ oxide", "nominal_atomic_percent": {"Hf": 15.33, "O": 66.67, "Zr": 18.0}, "how_its_cells_were_made": "The learned potential PET-MAD-S 1.6 cooled 6 melts of about 100 atoms (starting temperature 4100 to 4500 K) at 91 to 300 K/ps, with its pressure corrected to DFT's, to 45% of their starting temperature, and then to 300 K in a few ps. VASP, in r²SCAN+rVV10 without spin, then relaxed each glass's atoms and volume at 0 K. Springs kept the hot anions from pairing. So fast a quench leaves more disorder than a real glass has, and the composition may really crystallise or unmix.", "cell": "Number 6 of 6. One cell's values scatter about the glass's.", "atoms_in_the_cell": {"Hf": 16, "O": 68, "Zr": 18}, "structure": {"method": "A learned potential's quench, last relaxed in r²SCAN+rVV10 by our DFT code.", "cubic_cell_side_angstrom": 10.714, "positions_angstrom": {"Hf": [[3.29, 6.16, 4.27], [6.32, 8.15, 4.08], [2.34, 10.22, 10.29], [3.76, 10.45, 3.9], [8.84, 2.86, 2.64], [2.28, 7.13, 9.29], [6.71, 10.61, 6.42], [6.07, 4.51, 1.81], [9.48, 10.7, 5.31], [10.08, 10.21, 8.59], [7.97, 1.42, 10.59], [8.84, 6.53, 1.55], [6.99, 4.02, 8.59], [9.25, 5.48, 4.64], [6.69, 3.0, 5.4], [4.06, 8.09, 1.69]], "O": [[9.92, 1.32, 3.54], [1.22, 0.71, 8.74], [4.87, 6.9, 3.31], [5.38, 9.36, 2.72], [6.31, 0.25, 0.25], [2.69, 8.91, 3.27], [4.96, 2.0, 5.66], [1.7, 7.02, 5.08], [7.36, 5.28, 0.37], [4.71, 1.39, 3.02], [7.1, 2.66, 1.61], [0.12, 9.76, 6.64], [3.32, 1.57, 10.24], [2.31, 2.45, 5.86], [2.74, 8.27, 0.16], [0.62, 3.36, 8.32], [1.58, 3.39, 0.47], [5.22, 4.85, 9.27], [0.02, 9.78, 3.92], [9.62, 2.25, 0.85], [10.71, 3.69, 2.85], [10.21, 8.47, 1.77], [4.57, 3.41, 0.98], [10.4, 6.19, 2.98], [4.64, 7.16, 5.82], [7.55, 1.1, 5.02], [7.46, 6.51, 4.9], [8.26, 0.09, 1.95], [3.32, 9.94, 8.61], [8.6, 3.51, 4.74], [6.08, 4.44, 6.74], [7.9, 9.15, 5.17], [6.42, 8.64, 7.27], [9.02, 5.38, 6.74], [5.62, 3.93, 3.79], [0.75, 0.38, 0.56], [2.92, 5.34, 8.29], [4.97, 6.1, 1.0], [10.32, 5.81, 0.33], [7.27, 6.26, 8.39], [3.07, 10.4, 5.91], [5.29, 9.66, 5.17], [4.51, 7.32, 8.7], [6.58, 2.48, 9.69], [8.74, 10.16, 10.23], [3.55, 4.76, 5.74], [7.57, 7.88, 2.44], [9.46, 1.55, 9.05], [0.84, 8.83, 9.27], [0.33, 4.25, 5.63], [8.96, 4.22, 9.02], [10.36, 1.7, 6.02], [3.36, 2.98, 8.12], [2.26, 6.68, 2.44], [2.29, 1.37, 3.66], [2.44, 5.59, 10.7], [5.16, 0.28, 7.58], [9.96, 7.37, 5.27], [8.54, 10.57, 7.25], [8.15, 7.56, 10.55], [9.4, 8.0, 7.98], [8.17, 4.94, 2.72], [0.55, 6.29, 8.31], [2.56, 4.32, 3.39], [7.7, 2.66, 7.19], [3.58, 10.35, 1.25], [2.5, 7.83, 7.33], [5.58, 8.47, 0.26]], "Zr": [[7.96, 7.46, 6.67], [3.25, 1.02, 7.46], [9.41, 6.2, 9.18], [4.3, 8.91, 7.1], [1.95, 4.12, 7.0], [0.45, 2.15, 10.07], [4.65, 5.73, 7.28], [7.35, 9.29, 0.85], [0.75, 2.49, 4.4], [9.62, 3.32, 7.12], [0.73, 7.93, 3.47], [0.57, 7.82, 6.81], [3.42, 3.86, 10.03], [3.81, 2.84, 4.21], [6.06, 6.73, 10.11], [10.19, 10.48, 2.0], [4.77, 1.27, 0.96], [1.23, 5.05, 1.65]]}}, "density": {"method": "The volume that VASP's r²SCAN+rVV10 gave after the learned potential's quench.", "known_error": "It was 4% from the measured density (root mean square) in 45 oxide glasses and dense films.", "g_per_cm3": 7.54}, "thermal_conductivity": {"method": "Calculated by the harmonic theory of Allen and Feldman, in r²SCAN+rVV10 without spin, by our plane-wave PAW DFT code. That relaxed the cell's atoms again at its volume, to 0.003 eV/Å, and found its force constants by perturbation theory, at 500 eV and Γ. They were interpolated to 4×4×4 wavevectors, with the long-ranged forces of the Born charges. A mode's diffusivity sums its couplings to the others by the heat flux, and we gave that sum's delta function a Gaussian's standard deviation of 1.1 meV, which is four spacings of the lower half of the modes. The modes have Bose–Einstein statistics, and the structure is frozen at every temperature. Anharmonicity, the long free paths of sound waves, any electrons' heat and a film's interfaces are left out.", "known_error": "It usually reads low, and it failed its check on films. For about 55 bulk oxide glasses at room temperature, it gave a median 0.8 of the measured value, and 0.65 to 1.1 for eight in ten. About a quarter of those were measured as diffusivities, which we multiplied by our own heat capacities. For 19 oxide and nitride films the median was 0.8 too, but that range was 0.5 to 1.6, and it predicted the changes between one laboratory's films no better than assuming none. In–Zn and In–Ga–Zn oxides read 0.45 to 0.75, and no oxide of Hf or Zr could be checked. Other temperatures are nearly unchecked, and the cold values can be much lower still, as Si₃N₄'s was at 100 K.", "at_300_k_w_per_m_k": 0.947, "along_x_y_and_z_at_300_k_w_per_m_k": [0.927, 0.958, 0.956], "by_temperature_w_per_m_k": {"100 K": 0.44, "150 K": 0.628, "200 K": 0.771, "250 K": 0.874, "300 K": 0.947, "400 K": 1.04, "500 K": 1.09, "600 K": 1.12}}, "dielectric_response": {"method": "Perturbation theory in r²SCAN+rVV10 by our DFT code, on a shifted 2×2×2 mesh, with the ions' part from the harmonic modes at Γ. One soft mode can dominate that part in a cell.", "known_error": "These weren't themselves checked against measurements. In 356 oxide cells both constants were a median 2% above those of a method in VASP, whose static constant erred by about 25% against measured oxides. That one was 1.6 to 1.8 times too high for five of nine films with much La or Zr, and only 0.4 to 0.6 of the four highest measured constants, those of Nb₂O₅, SrTa₂O₆, LaLuO₃ and a bismuth borate.", "electronic_dielectric_constant": 4.69, "static_dielectric_constant": 28.5, "mean_born_charges_e": {"Hf": 5.07, "O": -2.54, "Zr": 5.09}}, "notes_on_the_results": {"remarks": ["2 of the 6 melts showed Bragg peaks at first, and ended amorphous only when cooled again, faster."]}, "run_times": ["r²SCAN+rVV10 relaxation, perturbation theory with a field and Allen–Feldman sums in our DFT code (102 atoms): 694 s on 16 vCPUs (AMD EPYC)."]}